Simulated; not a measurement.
{"formula": "Co5Zn3", "space_group": "Cmmm", "property": "magnetic ground state among collinear orders", "method": {"name": "r²SCAN", "program": "dft", "known_error": "On metals of V to Ni other than oxides and halides in our tests, it told rightly whether a magnet has a net moment or is an antiferromagnet in 82 of 96, made strong magnets' net moments 14% too large on average, and gave moments to 13 of 22 that have no magnetic order. Its competing phases and elements may have used any of our builds. Put on one zero, their energies agreed within 0.13 meV per atom in nine of ten, but about one magnetic run in fifty ended in another state."}, "notes": ["The moments are spins alone, and a site's is that within a sphere whose radius is about 0.4 of its atom's shortest bond.", "A label such as Co1 counts that element's sites, in the structure's order.", "Moments that are too large can reverse the polarisation's sign, as they do in iron.", "r²SCAN puts the magnetic metals Cr, Fe and Co too low in energy beside many of their compounds, so one that has been made can seem unstable, most of all where that element is among its competing phases.", "In our tests r²SCAN made most magnetic metals' net moments too large, a few by over half. A weak moment can be several times too large, and even a large one may not be real."], "caution": "Some of these results are doubtful; see the notes after them.", "values": {"magnetic_order": "ferromagnetic", "kind_of_order_is_decided_in_this_method": true, "net_moment_μB_per_formula_unit": 8.52, "magnetisation_T": 1.05, "site_moments_μB": {"Co1": 1.87, "Co2": 1.84, "Co3": 1.8, "Zn1": -0.04, "Zn2": -0.05}, "spin_polarisation_at_fermi_level_percent": -39, "list_of_orders": [{"order": "parallel spins", "energy_meV_per_magnetic_atom": 0}, {"order": "spins opposed in none of the Co2–Co3 pairs at 2.51 Å, half of the Co1–Co2 pairs at 2.56 Å and none of the Co3–Co3 pairs at 3.49 Å", "energy_meV_per_magnetic_atom": 67}, {"order": "spins opposed in half of the Co2–Co3 pairs at 2.51 Å, none of the Co1–Co2 pairs at 2.56 Å and all of the Co3–Co3 pairs at 3.49 Å", "energy_meV_per_magnetic_atom": 90}, {"order": "spins opposed in all of the Co2–Co3 pairs at 2.51 Å, all of the Co1–Co2 pairs at 2.56 Å and none of the Co3–Co3 pairs at 3.49 Å", "energy_meV_per_magnetic_atom": 184}]}, "structure": {"cell": {"a": 7.472, "b": 6.98, "c": 3.61}, "sites": [["Co", "2a", 0, 0, 0], ["Co", "4e", 0.25, 0.25, 0], ["Co", "4h", 0.2432, 0, 0.5], ["Zn", "2b", 0.5, 0, 0], ["Zn", "4j", 0, 0.2476, 0.5]], "relaxed_in": "r²SCAN", "starting_structure": "a calculated one from the Alexandria database"}, "ground_state": {"method": "r²SCAN", "program": "dft", "energy_above_hull_meV_per_atom": 89}, "notes_on_the_results": {"notes": ["By their coarse meshes of k-points, the list's energies can be several meV off.", "The polarisation is averaged over about 0.1 eV, and is negative since it favours the minority spin.", "The search of magnetic orders also led to another form, with space group Cmmm and 11.78 Å³ per atom, which is 18 meV per atom lower, and which the energy above the hull doesn't count. That form is ferromagnetic, with moments of up to 1.95 μB within atomic spheres.", "This is the lowest state, but for one that is told of below, found from 18 collinear starts. The list's distances and energies, per Co, are from rougher runs with fewer k-points, on the structure relaxed from parallel spins. With the two compared states relaxed and with the full k-points, the best other state lies 7.5 meV per Co higher. That state (spins opposed in none of the Co2–Co3 pairs at 2.51 Å, half of Co1–Co2 at 2.56 Å and none of Co3–Co3 at 3.49 Å) ends in a cell of another shape, which differs from this one by a strain of up to 16%, so the difference isn't a coupling of the spins alone. The list leaves out further states, from +104 up.", "A start with parallel spins that is relaxed from the best other state's structure ends in another form, 18 meV per atom below the one whose results are given here. So the difference between the orders holds a change of structure, and isn't only a coupling of the spins."]}}